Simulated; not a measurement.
{"molecule": "Hf(MeCp)(NMe2)", "what": "The cross section and rate for the ionisation of (dimethylamido)(methylcyclopentadienyl)hafnium by electrons, with its polarisability, in the gas", "formula": "C8H13HfN", "ligands": {"MeCp": "methylcyclopentadienyl", "NMe2": "dimethylamido"}, "about": "Each species is calculated as one molecule in vacuum, in its lowest form found. Molecules are chosen to fill series, and some have never been made.", "series": ["The ions of Hf(NMe2)X, in the gas", "The ions of Hf(MeCp)X, in the gas", "The ions of Hf(MeCp)₂₋ₙ(NMe2)ₙ, in the gas", "The ions of Hf(MeCp)(NMe2)ₙ, in the gas"], "method": {"structure": "The lowest form found of the neutral, a singlet, from starts that the learned potential OrbMol-v2 proposed. It was relaxed in ωB97X-D3(BJ), in PySCF.", "cross_section": "The binary-encounter-Bethe (BEB) model of Kim and Rudd (Phys. Rev. A 50, 3954), a formula with no fitted constant, on the binding and kinetic energies of Hartree–Fock orbitals from PySCF 2.15.1. Those are in def2-TZVP. The level with the largest share (95%) of the orbital that ωB97X-D3(BJ)'s ion lacks is moved to ωB97M-V's vertical ionisation energy, as is any that lies above that, and the others keep Hartree–Fock's energies, which are often too deep. The rates depend strongly on those levels, so they're rougher than the peak. It's the total over all the ions that a collision gives, but leaves out excitation followed by autoionisation. Orbitals of like energies are listed together. Atoms beyond Ne have that basis uncontracted, and SBKJC core potentials, after Huo and Kim (Chem. Phys. Lett. 319, 576). Ionisation from those cores is left out.", "on_G₀W₀'s_levels": "The same sum, on ωB97X-D3(BJ)'s orbitals in that basis, with their binding energies from PySCF's G₀W₀ (density-fitted, by analytic continuation), and with no level moved. Each estimates a band of the photoelectron spectrum, without spin–orbit coupling, though beyond about 20 eV a real band often breaks up into satellites. Levels that DFT puts deeper than 40 eV only keep DFT's energies, and are marked so. A level's make-up is Löwdin's, in the free atoms' orbitals. Each spin has levels of its own, which only roughly stand for the ion's multiplets.", "dipole_and_polarisability": "ωB97M-V without its VV10 term, in PySCF, with all electrons in x2c-TZVPPall and diffuse functions. The polarisability is the electronic part alone, from the dipole in small static fields."}, "checks_against_measurements": ["On 1 measured peak cross section of a transition metal's compound, BEB on Hartree–Fock's levels is off by 0.30 Å² (2.0%), but that is too few to judge. BEB on G₀W₀'s levels is off by 9.7%.", "The rates, and the cross sections away from the peak, aren't checked.", "On 23 measured first photoelectron bands of transition metals' compounds (mostly closed shells), G₀W₀ is off by a mean of 0.25 eV (2.6%) and at most 0.7 eV, which passes the limit of 5% that was set beforehand. Their deeper levels aren't checked.", "On 16 measured polarisabilities (of hydrides, halides, three metallocenes and OsO4), ωB97M-V is off by a mean of 0.31 Å³ (3.6%), which passes the limit of 6% that was set beforehand, as do its trends. It had no case like this one, so this counts as unchecked."], "doubts": ["Some of these results are doubtful; see the notes after them."], "vertical_ionisation_energy_eV": {"ωB97M-V": 6.04, "PBE0-D3(BJ)": 5.94, "r²SCAN-D4": 6.05, "B2GP-PLYP-D3(BJ)": 5.87}, "Hartree–Fock_orbitals_[binding_eV,kinetic_eV,electrons]": [[6.3, 22.6, 2, "moved to the ionisation energy"], [8.6, 34.6, 2], [8.9, 30.3, 2], [9.4, 31.5, 2], [11.9, 42.0, 2], [13.6, 34.6, 4], [14.1, 38.6, 2], [14.2, 26.9, 4], [14.9, 34.9, 4], [15.8, 29.0, 2], [15.8, 33.1, 2], [15.9, 24.8, 2], [16.3, 25.7, 2], [16.8, 27.8, 2], [18.5, 30.7, 2], [19.7, 33.1, 2], [20.3, 35.0, 2], [22.0, 39.8, 2], [24.6, 39.2, 2], [25.4, 36.6, 2], [26.2, 41.0, 2], [27.7, 38.0, 2], [31.3, 46.4, 2], [32.0, 38.8, 2], [43.3, 43.6, 3], [44.0, 42.6, 3], [80.3, 33.1, 2], [305.7, 435.9, 16], [422.0, 601.9, 2]], "BEB_cross_section_Å²": {"8 eV": 1.09, "10 eV": 2.58, "12 eV": 4.36, "15 eV": 7.01, "20 eV": 12.4, "30 eV": 20.1, "50 eV": 26.1, "70 eV": 27.1, "100 eV": 26.1, "200 eV": 20.4, "500 eV": 11.8, "1000 eV": 7.14}, "its_peak": {"eV": 69, "Å²": 27.1}, "BEB_rate_coefficient_for_Maxwellian_electrons_m³_per_s": {"kT = 2 eV": {"value": 3.1e-15, "with_the_methods'_highest_and_lowest_ionisation_energies": [3.1e-15, 3.4e-15]}, "kT = 3 eV": {"value": 1.4e-14, "with_the_methods'_highest_and_lowest_ionisation_energies": [1.4e-14, 1.4e-14]}, "kT = 5 eV": {"value": 5.7e-14, "with_the_methods'_highest_and_lowest_ionisation_energies": [5.7e-14, 5.9e-14]}, "kT = 10 eV": {"value": 2.2e-13, "with_the_methods'_highest_and_lowest_ionisation_energies": [2.2e-13, 2.3e-13]}}, "on_G₀W₀'s_levels": {"G₀W₀_levels_[binding_eV,kinetic_eV,electrons,make-up]": [[5.8, 21.2, 2, "47% Hf 6s, 47% Hf 5d"], [8.0, 38.6, 2, "60% N 2p"], [8.8, 31.5, 2, "82% C 2p"], [9.1, 30.8, 2, "75% C 2p"], [10.8, 43.5, 2, "44% N 2p, 23% C 2p"], [12.6, 35.1, 4, "62% C 2p, 30% H 1s"], [12.9, 39.4, 2, "87% C 2p"], [13.2, 27.6, 2, "74% C 2p"], [13.5, 28.0, 2, "59% C 2p, 38% H 1s"], [13.6, 35.6, 4, "73% C 2p, 24% H 1s"], [14.6, 29.1, 2, "61% C 2p, 33% H 1s"], [14.7, 25.7, 2, "71% C 2p, 21% H 1s"], [14.7, 35.0, 2, "48% C 2p, 29% N 2p"], [15.2, 26.8, 4, "52% C 2p, 23% H 1s"], [16.8, 32.7, 2, "62% C 2p, 21% H 1s"], [17.7, 32.5, 2, "53% C 2p, 25% H 1s"], [18.1, 35.7, 2, "52% C 2p, 23% C 2s"], [19.5, 40.8, 2, "32% H 1s, 22% C 2p"], [21.4, 40.1, 2, "46% C 2s, 29% C 2p"], [22.4, 37.9, 2, "48% C 2s, 32% H 1s"], [22.4, 41.8, 2, "54% C 2s, 30% C 2p"], [23.9, 38.7, 2, "56% C 2s, 23% C 2p"], [26.7, 47.2, 2, "38% N 2s, 30% C 2s"], [27.0, 39.3, 2, "61% C 2s, 22% C 2p"], [40.3, 43.3, 6, "98% Hf 5p", "DFT's"], [72.6, 33.6, 2, "97% Hf 5s", "DFT's"], [279.8, 435.5, 16, "99% C 1s", "DFT's"], [391.2, 601.4, 2, "100% N 1s", "DFT's"]], "BEB_cross_section_Å²": {"8 eV": 1.34, "10 eV": 3.14, "12 eV": 5.12, "15 eV": 8.51, "20 eV": 15.0, "30 eV": 23.6, "50 eV": 29.8, "70 eV": 30.6, "100 eV": 29.2, "200 eV": 22.6, "500 eV": 13.0, "1000 eV": 7.84}, "its_peak": {"eV": 66, "Å²": 30.7}, "BEB_rate_coefficient_for_Maxwellian_electrons_m³_per_s": {"kT = 2 eV": 3.8e-15, "kT = 3 eV": 1.6e-14, "kT = 5 eV": 6.8e-14, "kT = 10 eV": 2.6e-13}, "agreement": "Its first level, at 5.84 eV, is 2% below ωB97M-V's vertical ionisation energy without its spin–orbit shift. Its peak is 13% above that on Hartree–Fock's levels, and its rate at kT = 3 eV is 22% above theirs."}, "in_ωB97M-V": {"dipole_moment_D": 0.78, "mean_polarisability_Å³": 24.0}, "atoms_in_ωB97X-D3(BJ)_Å": "Hf 0.000 0.000 0.000; C -2.032 1.513 -0.127; C -2.441 0.283 -0.704; C -2.874 0.069 -2.128; C -2.422 -0.693 0.324; C -2.007 -0.071 1.530; C -1.766 1.298 1.250; H -1.951 2.463 -0.657; H -2.665 -0.960 -2.458; H -3.957 0.242 -2.234; H -2.356 0.758 -2.812; H -2.692 -1.743 0.203; H -1.906 -0.556 2.501; H -1.447 2.054 1.968; C 3.027 -0.418 0.561; N 1.955 -0.411 -0.419; C 2.451 -0.735 -1.745; H 3.812 0.323 0.311; H 2.646 -0.171 1.565; H 3.514 -1.412 0.625; H 3.214 -0.006 -2.084; H 1.635 -0.728 -2.486; H 2.916 -1.741 -1.772", "notes_on_the_results": {"doubts": ["The methods disagree on the spin of Hf(MeCp)(NMe2): the triplet is lower in r²SCAN-D4, by up to 0.02 eV. The relaxed Hf(MeCp)(NMe2) is taken as the singlet in every method.", "In ωB97M-V, Hf(MeCp)(NMe2) is a mixture of spins (⟨S²⟩ is 0.32, against 0.00 for a pure singlet), and no energy is corrected for that."]}, "run_times": ["ωB97X-D3(BJ) relaxations of a neutral species, with its vibrations, and its single points in four functionals and with spin–orbit coupling, and its ions at that structure, its Hartree–Fock orbitals and its dipole in small fields, in PySCF (23 atoms): 4,878 s on 16 vCPUs (AMD EPYC).", "ωB97X-D3(BJ) single points of a neutral and its cation, with the neutral's Hartree–Fock orbitals and G0W0 levels, in PySCF (23 atoms): 552 s on 16 vCPUs (AMD EPYC)."]}